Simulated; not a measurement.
{"formula": "Ag2BiSbSe4", "space_group": "Imma", "property": "point defect", "of": {"defect": "Se vacancy", "site": ["Se", "8h", 0, 0.0015, 0.246]}, "method": {"name": "DD-RSH-CAM supercell at one k-point, with the atoms held where r²SCAN left them after a search in PBEsol, and corrected for its size", "program": "VASP 6.6.1, with our DFT code for the band gap and the permittivities, and pydefect 0.10.1 for the correction", "known_error": "Seven anion vacancies' levels were 0.2 eV from measured ones on average."}, "notes": ["The remaining notes are on the crystal's structure and ground state.", "r²SCAN puts Cu's and Ag's filled d levels too high, so such a compound's gap is typically 0.6 to 1.1 eV too narrow, and can close."], "caution": "Some of these results are doubtful; see the notes after them.", "values": {"host_band_gap_eV": 0.62, "stable_charges": [2, 0], "transition_levels": [{"charges": "+2/0", "above_valence_band_eV": 0.3, "below_conduction_band_eV": 0.32}]}, "structure": {"cell": {"a": 8.181, "b": 8.224, "c": 11.604}, "sites": [["Ag", "4a", 0, 0, 0], ["Ag", "4c", 0.25, 0.25, 0.25], ["Bi", "4b", 0, 0, 0.5], ["Sb", "4d", 0.25, 0.25, 0.75], ["Se", "8h", 0, 0.0015, 0.246], ["Se", "8i", 0.2419, 0.25, 0.0007]], "relaxed_in": "r²SCAN", "starting_structure": "a calculated one from the Alexandria database"}, "ground_state": {"method": "r²SCAN", "program": "our DFT code", "energy_above_hull_meV_per_atom": 18, "magnetic_order": "none"}, "notes_on_the_results": {"notes": ["Charges from +2 to −2 were calculated, in a supercell of 64 atoms whose images lie 11.6 Å apart. There, at one mean-value k-point, away from Γ, VASP relaxed 15 defect structures with PBEsol, and then, with r²SCAN, the best at each charge that the defect held. A relaxation stops, often at its first step in the second functional, once it is predicted to gain under 4 meV more in the first or 8 meV in the second, and that gain is counted. One that runs out of steps may have up to 50 meV left. The size correction (after Kumagai and Oba) uses a static permittivity of 80 to over 200 by axis. Of two sites it is on the one that is lowest at a charge of +2, by 0.07 eV in PBEsol. Its other charges were started only there, and on another site its levels may differ.", "VASP then ran DD-RSH-CAM on five of the defect's structures and on the perfect cell, with the atoms held. Those are the states that were stable in r²SCAN or might become so, and the hybrid hasn't tested any other charge. The valence-band top is the perfect cell's highest level, moved by r²SCAN's step from its k-point to the true top, and the gap of 0.6 eV is DD-RSH-CAM's by our DFT code. These values leave out spin–orbit coupling, which narrows the ground state's gap by 0.08 eV. DD-RSH-CAM's share of exact exchange falls from 100% at short range to 5% at long range, which is the inverse of the crystal's electronic permittivity, and is half way between at 0.4 Å.", "As the Fermi level rises through the gap, the defect's charge goes from +2 to 0. (+2/0) lies 0.30 eV above the valence-band top and 0.32 eV below the conduction-band bottom. It takes more than one electron at once (negative U), and there the charge +1 lies 0.25 eV higher. No negative state was found to be stable in the gap (though the crossing (0/−1) lies only 0.11 eV inside the conduction band).", "Counting from the valence-band top, the study from r²SCAN's energies, in HSE06's gap of 0.7 eV, has (+2/0) at 0.13 eV; (0/−2) at 0.55 eV. That puts (+2/0) 0.53 eV and (0/−2) 0.11 eV below HSE06's conduction-band bottom. Not all of that study's levels are settled.", "At a charge of +2, its 3 nearest Ag (at first 2.85 to 2.89 Å away) move about 0.2 Å outwards, its 2 nearest Sb (at first 2.91 Å away) move about 0.05 Å inwards, and its nearest Bi (at first 2.95 Å away) moves about 0.1 Å inwards. At a charge of 0, one Ag atom nearby moves 2.5 Å, into the empty site, and then has 2 Ag at 2.89 to 2.93 Å, 1 Bi at 2.95 Å, 2 Sb at 2.97 to 3.34 Å and 1 Se at 2.98 Å.", "Not every starting structure settled in the search for a distortion that traps an electron at a charge of +2, so a lower state at a charge of +1 may have been missed.", "At a charge of 0 it has in effect become Ag on Se's site beside a vacancy of Ag. No barrier to that change was calculated, so a plain vacancy may persist, with other levels. Only the nearest neighbours are listed, so longer bonds may be left out."]}, "run_times": {"this_property": ["Our DFT code, r²SCAN DFPT permittivity and Born charges with their ground state (16 atoms, 72 k-points, 7×7×7 k-mesh for the density and further k-points of its own for the field's response): 5.7 min on 16 vCPUs (Intel Xeon).", "Our DFT code, RPA@r²SCAN dielectric matrix at one q-point with its ground state (16 atoms, 1 k-point, 1,628 empty bands, 150 eV screening cutoff): 74 s on 16 vCPUs (Intel Xeon).", "Our DFT code, DD-RSH-CAM single point, 2 runs (16 atoms, 48 k-points): 4.3 to 5.7 min each on 16 vCPUs (Intel Xeon).", "Our DFT code, DD-RSH-CAM's screened stand-in single point with band energies (16 atoms, 48 k-points, bands at 9 k-points): 7.6 min on 16 vCPUs (Intel Xeon).", "Our DFT code, HSE06 single point with band energies (16 atoms, 48 k-points, bands at 9 k-points): 6.2 min on 16 vCPUs (Intel Xeon).", "Our DFT code, HSE06 single point (16 atoms, 48 k-points): 3.6 min on 16 vCPUs (Intel Xeon).", "Our DFT code, r²SCAN single point with band energies (16 atoms, 48 k-points, bands at 4 k-points): 32 s on 4 vCPUs (Intel Xeon).", "Our DFT code, r²SCAN DFPT Γ-point phonons, permittivity and Born charges with their ground state (16 atoms, 72 k-points, 7×7×7 k-mesh for the density and further k-points of its own for the field's response): 9.0 min on 16 vCPUs (Intel Xeon).", "Our DFT code, r²SCAN DFPT Γ-point phonons with their ground state (16 atoms, 6×6×6 k-mesh): 6.0 min on 16 vCPUs (Intel Xeon).", "pydefect, finite-size charge corrections, 20 runs: 2 to 4 s each on 4 vCPUs, summing to 55 s.", "Its runs, timed or not, include those on the perfect crystal, and the semilocal search for the defect's structures."]}}